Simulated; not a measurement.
{"formula": "NaNS2O4F2", "space_group": "P2_1/c", "property": "elastic stiffness", "method": {"name": "r²SCAN, from the stresses under strains of about 1% with the atoms relaxed, at 0 K", "program": "dft", "known_error": "In our tests of r²SCAN on semiconductors and insulators without moments, the bulk modulus was typically 6% from the measured one (167 crystals), and the shear modulus 4%, mostly too high (57)."}, "notes": ["The constants are the independent ones, in Voigt's notation, with x along a and y in the plane of a and b.", "The first three moduli are a polycrystal's, as Hill's means of Reuss's and Voigt's bounds, and they give the sound speeds and the Debye temperature. The hydrostatic bulk modulus is a single crystal's, in the limit of zero pressure. The minimum conductivity is Cahill's estimate of what vibrations alone would carry in the same solid fully disordered, at high temperature, and isn't the crystal's.", "An elastically stable crystal can still have unstable vibrations.", "The remaining notes are on the crystal's structure and ground state.", "The gap in r²SCAN is typically 20 to 30% too narrow, by our tests."], "caution": "Some of these results are doubtful; see the notes after them.", "values": {"bulk_modulus_GPa": 12.7, "shear_modulus_GPa": 5.6, "young_modulus_GPa": 14.7, "poisson_ratio": 0.31, "elastically_stable": true, "elastic_constants_GPa": {"C11": 12.5, "C12": 7.0, "C13": 8.4, "C22": 26.6, "C23": 18.8, "C33": 23.6, "C44": 11.2, "C55": 5.1, "C66": 7.4, "C15": 1.9, "C25": 0.4, "C35": -1.6, "C46": -0.5}, "density_g_per_cm3": 2.34, "hydrostatic_bulk_modulus_GPa": 10.8, "bulk_modulus_bounds_GPa": [10.8, 14.6], "shear_modulus_bounds_GPa": [4.6, 6.6], "universal_anisotropy_index": 2.5, "bulk_over_shear_modulus": 2.25, "young_moduli_along_x_y_z_GPa": [8.3, 11.0, 7.9], "linear_compressibilities_along_x_y_z_per_TPa": [74.9, 19.9, -2.15], "longitudinal_sound_speed_km_per_s": 2.94, "transverse_sound_speed_km_per_s": 1.55, "mean_sound_speed_km_per_s": 1.73, "debye_temperature_K": 212, "minimum_lattice_thermal_conductivity_W_per_m_K": 0.57}, "structure": {"cell": {"a": 7.424, "b": 9.132, "c": 8.859, "beta": 106.33}, "sites": [["Na", "4e", 0.2552, 0.013, 0.4364], ["N", "4e", 0.3204, 0.6993, 0.1421], ["S", "4e", 0.122, 0.725, 0.6103], ["S", "4e", 0.4893, 0.2247, 0.7688], ["O", "4e", -0.0151, 0.6656, 0.0451], ["O", "4e", 0.0951, 0.6319, 0.7314], ["O", "4e", 0.3408, 0.1727, 0.2541], ["O", "4e", 0.4933, 0.14, 0.6329], ["F", "4e", 0.1177, 0.6188, 0.4696], ["F", "4e", 0.4605, 0.1062, 0.8891]], "relaxed_in": "r²SCAN", "starting_structure": "a measured one from the Crystallography Open Database"}, "ground_state": {"method": "r²SCAN", "program": "dft", "energy_above_hull_meV_per_atom": 109, "magnetic_order": "none"}, "notes_on_the_results": {"notes": ["The crystal is so anisotropic that its polycrystal's shear modulus, and what follows from that, is only a rough guide."]}, "run_times": {"this_property": ["r²SCAN relaxation in a fixed cell for the elastic constants, 9 runs (40 atoms, 36 k-points): from 21 s (2 steps) to 79 s (6 steps) on 16 vCPUs (Intel Xeon), summing to 7.9 min."]}}